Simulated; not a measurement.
{"formula": "CaAgScS3", "space_group": "Cmcm", "property": "Bader charges", "method": {"name": "r²SCAN, with Bader's analysis of the density", "program": "our DFT code", "known_error": "In our tests on over 100 crystals, our DFT code's and VASP's mean charges of an element differed by 0.01 e in the median, and by about 0.3 e at most, in perchlorates, where our DFT code's match a calculation with all the electrons."}, "notes": ["A Bader charge is not an oxidation state: in a salt it's usually smaller, and in an alloy it also counts how the atoms share the space.", "Our own script averages the atoms' charges, and gives any maximum of the density on a bond between two like atoms of a non-metal or metalloid to those atoms.", "The remaining notes are on the crystal's structure and ground state.", "r²SCAN puts Cu's and Ag's filled d levels too high, so such a compound's gap is typically 0.6 to 1.1 eV too narrow, and can close."], "structure": {"cell": {"a": 3.831, "b": 12.755, "c": 10.016}, "sites": [["Ag", "4c", 0, 0.4726, 0.25], ["Ca", "4c", 0, 0.7551, 0.25], ["Sc", "4a", 0, 0, 0], ["S", "4c", 0, 0.0963, 0.25], ["S", "8f", 0, 0.3628, 0.0509]], "relaxed_in": "r²SCAN", "starting_structure": "a calculated one from the Open Quantum Materials Database"}, "values": {"mean_charges_e": {"Ag": 0.21, "Ca": 1.56, "Sc": 1.87, "S": -1.21}, "mean_basin_volumes_Å3": {"Ag": 17.9, "Ca": 13.9, "Sc": 10.5, "S": 26.7}}, "ground_state": {"method": "r²SCAN", "program": "our DFT code", "energy_above_hull_meV_per_atom": 125, "magnetic_order": "none"}, "run_times": {"this_property": ["Our DFT code, r²SCAN single point with Bader charges (12 atoms, 160 k-points): 32 s on 4 vCPUs (Intel Xeon)."]}}